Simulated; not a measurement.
{"material": "Hf(0001) on Sn-ended SrSnO₃(010) (orthorhombic perovskite structure)", "family": "metal films on ceramics with which they would react", "design": {"metal": "Hf(0001)", "substrate": "SrSnO3(010):Sn"}, "interface": "Hf(0001) on Sn-ended SrSnO₃(010) (orthorhombic perovskite structure)", "metal_structure": "hcp", "model": "A clean film on a clean face, at 0 K. It is strained to a common cell with at least six of its atoms to a layer, and never to a smaller one or a multiple of that, even where the two lattices match, so it usually meets the face at many different sites. The work of adhesion is the work to part them, or twice the metal's surface energy if that is less. The contact angle follows from it by the Young–Dupré equation.", "method": "r²SCAN+rVV10 with PAW at 450 eV, in the DFT code. The learned potential PET-MAD searched for the face's reconstruction and the film's placing, and DFT relaxed the lowest that it found, with the ceramic's lower half held and the film's outer layers rigid. There is no dipole correction. Each material's crystal and surface energy, and an insulator's band edges, were calculated once beforehand, and aren't among this design's timed runs.", "check_against_measurements": {"summary": "This method failed its check. On 45 pairs that would react, changes in the work of adhesion were 1.3 J/m² from those of liquid drops, mostly read at second hand, where 0.45 was allowed and predicting none gives 0.94. Under half of the large changes had the right sign. The drops' works were divided by 0.78, for temperature. A real drop lies on the products of its reaction, while this film lies on the unreacted crystal. The angle was not scored, and the height and any barrier are unchecked.", "properties": {}}, "warnings": ["This face's ending names its highest atoms, or an ionic crystal's highest cation, which needn't make up its whole outer plane.", "A barrier below about 1 eV may be no barrier at all, since r²SCAN's Fermi level stops near its own conduction edge, which lies up to 0.8 eV below HSE06's."], "caution": "Some of these results are doubtful; see the notes after them.", "work_of_adhesion_J_per_m2": 4.33, "work_to_part_J_per_m2": 4.98, "work_to_part_before_sides_relax_J_per_m2": 10.7, "work_to_part_by_PET_MAD_J_per_m2": 4.73, "given_back_as_sides_relax_J_per_m2": {"film": 0.33, "ceramic": 5.4}, "contact_angle_degrees": 0, "metal_surface_energy_J_per_m2": 2.17, "ceramic_surface_energy_mean_of_both_faces_J_per_m2": 1.5, "first_layer_above_highest_ceramic_atom_angstrom": -0.44, "first_layer_to_nearest_ceramic_atom": {"Hf–Sr": {"least_angstrom": 4.55, "mean_angstrom": 5.03, "film_atoms": 14, "film_atoms_near_the_least": 5, "near_means_within_angstrom": 0.35}, "Hf–O": {"least_angstrom": 2.0, "mean_angstrom": 2.05, "film_atoms": 14, "film_atoms_near_the_least": 14, "near_means_within_angstrom": 0.35}, "Hf–Sn": {"least_angstrom": 2.86, "mean_angstrom": 3.11, "film_atoms": 14, "film_atoms_near_the_least": 10, "near_means_within_angstrom": 0.35}}, "in_the_top_angstrom_of_a_cell_of_the_bare_face": "4 O and 2 Sn", "area_angstrom2": 130.3, "film_principal_strains": [0.0336, 0.0248], "angle_as_laid_between_film_shortest_in_plane_bond_and_face_shortest_repeat_degrees": 0.0, "k_mesh": [5, 1, 1], "electron_barrier_with_HSE06_edges_eV": -0.1, "ceramic_HSE06_gap_on_its_mesh_eV": 3.64, "barrier_range_over_the_middle_atoms_eV": 0.84, "barrier_definition": "The bulk's HSE06 conduction edge, lined up on the electrostatic potential at the slab's middle atoms, less the slab's r²SCAN+rVV10 Fermi level. The range is the span of those atoms' line-ups. That span is between single sites of a thin, relaxed slab, and isn't the mean's error. In 173 test designs the innermost atoms alone moved the mean by at most about 0.25 eV.", "bulk_HSE06_and_r2SCAN_edges_seconds_on_16_CPUs": 79, "crystals": ["SrSnO₃ is indexed in Pnma, with a = 5.713 Å, b = 8.066 Å, c = 5.703 Å, as DFT relaxed it. It started from the Crystallography Open Database's entry 9014162, which PET-MAD relaxed first."], "structure_relaxed_by_PET_MAD": {"cell_angstrom": [[5.703, 0.0, 0.0], [0.0, 22.853, 0.0], [0.0, 0.0, 35.568]], "elements": ["Sr", "Sr", "Sr", "Sr", "Sr", "Sr", "Sr", "Sr", "O", "O", "O", "O", "O", "O", "O", "O", "O", "O", "O", "O", "O", "O", "O", "O", "Sn", "Sn", "Sn", "Sn", "Sn", "Sn", "Sn", "Sn", "O", "O", "O", "O", "O", "O", "O", "O", "Sr", "Sr", "Sr", "Sr", "Sr", "Sr", "Sr", "Sr", "O", "O", "O", "O", "O", "O", "O", "O", "O", "O", "O", "O", "O", "O", "O", "O", "Sn", "Sn", "Sn", "Sn", "Sn", "Sn", "Sn", "Sn", "O", "O", "O", "O", "O", "O", "O", "O", "Sr", "Sr", "Sr", "Sr", "Sr", "Sr", "Sr", "Sr", "O", "O", "O", "O", "O", "O", "O", "O", "O", "O", "O", "O", "O", "O", "O", "O", "Sn", "Sn", "Sn", "Sn", "Sn", "Sn", "Sn", "Sn", "O", "O", "O", "O", "O", "O", "O", "O", "Sr", "Sr", "Sr", "Sr", "Sr", "Sr", "Sr", "Sr", "O", "O", "O", "O", "O", "O", "O", "O", "O", "O", "O", "O", "O", "O", "O", "O", "Sn", "Sn", "Sn", "Sn", "Sn", "Sn", "Sn", "Sn", "O", "O", "O", "O", "O", "O", "O", "O", "Hf", "Hf", "Hf", "Hf", "Hf", "Hf", "Hf", "Hf", "Hf", "Hf", "Hf", "Hf", "Hf", "Hf", "Hf", "Hf", "Hf", "Hf", "Hf", "Hf", "Hf", "Hf", "Hf", "Hf", "Hf", "Hf", "Hf", "Hf", "Hf", "Hf", "Hf", "Hf", "Hf", "Hf", "Hf", "Hf", "Hf", "Hf", "Hf", "Hf", "Hf", "Hf", "Hf", "Hf", "Hf", "Hf", "Hf", "Hf", "Hf", "Hf", "Hf", "Hf", "Hf", "Hf", "Hf", "Hf"], "positions_angstrom": [[2.941, 0.195, 5.661], [2.941, 5.908, 5.661], [2.941, 11.621, 5.661], [2.941, 17.334, 5.661], [5.611, 3.051, 5.661], [5.611, 8.764, 5.661], [5.611, 14.477, 5.661], [5.611, 20.19, 5.661], [3.144, 2.762, 5.5], [3.144, 8.476, 5.5], [3.144, 14.189, 5.5], [3.144, 19.902, 5.5], [5.408, 5.619, 5.5], [5.408, 11.332, 5.5], [5.408, 17.046, 5.5], [5.408, 22.759, 5.5], [1.687, 4.556, 7.308], [1.687, 10.269, 7.308], [1.687, 15.982, 7.308], [1.687, 21.695, 7.308], [1.162, 1.699, 7.308], [1.162, 7.413, 7.308], [1.162, 13.126, 7.308], [1.162, 18.839, 7.308], [2.841, 2.872, 7.51], [2.841, 8.585, 7.51], [2.841, 14.298, 7.51], [2.841, 20.011, 7.51], [0.008, 0.015, 7.51], [0.008, 5.728, 7.51], [0.008, 11.441, 7.51], [0.008, 17.155, 7.51], [4.032, 1.195, 7.791], [4.032, 6.908, 7.791], [4.032, 12.621, 7.791], [4.032, 18.334, 7.791], [4.521, 4.052, 7.792], [4.521, 9.765, 7.792], [4.521, 15.478, 7.792], [4.521, 21.191, 7.792], [2.874, 5.556, 9.565], [2.874, 11.269, 9.565], [2.874, 16.982, 9.565], [2.874, 22.695, 9.565], [5.68, 2.699, 9.565], [5.68, 8.412, 9.565], [5.68, 14.125, 9.565], [5.68, 19.838, 9.565], [2.492, 2.936, 9.552], [2.492, 8.65, 9.552], [2.492, 14.363, 9.552], [2.492, 20.076, 9.552], [0.359, 0.08, 9.552], [0.359, 5.793, 9.552], [0.359, 11.506, 9.552], [0.359, 17.22, 9.552], [4.472, 4.092, 11.308], [4.472, 9.806, 11.308], [4.472, 15.519, 11.308], [4.472, 21.232, 11.308], [4.083, 1.236, 11.308], [4.083, 6.949, 11.308], [4.083, 12.662, 11.308], [4.083, 18.375, 11.308], [0.0, 0.0, 11.568], [0.0, 5.713, 11.568], [0.0, 11.426, 11.568], [0.0, 17.14, 11.568], [2.852, 2.857, 11.568], [2.852, 8.57, 11.568], [2.852, 14.283, 11.568], [2.852, 19.996, 11.568], [1.236, 1.616, 11.854], [1.236, 7.33, 11.854], [1.236, 13.043, 11.854], [1.236, 18.756, 11.854], [1.615, 4.473, 11.854], [1.615, 10.186, 11.854], [1.615, 15.899, 11.854], [1.615, 21.612, 11.854], [2.817, 0.105, 13.552], [2.852, 5.856, 13.532], [2.832, 11.584, 13.512], [2.819, 17.301, 13.549], [0.046, 2.999, 13.572], [0.03, 8.707, 13.534], [0.046, 14.459, 13.561], [0.067, 20.148, 13.573], [3.224, 2.739, 13.646], [3.232, 8.474, 13.591], [3.21, 14.236, 13.614], [3.228, 20.044, 13.651], [5.363, 5.673, 13.618], [5.337, 11.399, 13.597], [5.323, 17.108, 13.628], [5.321, 22.814, 13.661], [1.612, 4.453, 15.384], [1.591, 10.18, 15.316], [1.519, 15.842, 15.371], [1.525, 21.618, 15.448], [1.226, 1.641, 15.492], [1.303, 7.352, 15.44], [1.319, 12.989, 15.442], [1.361, 18.708, 15.321], [2.865, 2.864, 15.659], [2.878, 8.629, 15.579], [2.85, 14.311, 15.614], [2.836, 20.07, 15.672], [5.67, 0.047, 15.68], [5.744, 5.748, 15.609], [5.715, 11.459, 15.59], [5.721, 17.216, 15.638], [4.135, 1.337, 16.096], [4.201, 7.089, 15.892], [4.215, 12.815, 15.927], [4.21, 18.567, 15.997], [4.415, 4.201, 15.905], [4.404, 9.928, 15.846], [4.344, 15.693, 15.914], [4.337, 21.403, 16.141], [2.954, 5.72, 17.463], [2.902, 11.424, 17.458], [2.931, 17.046, 17.504], [2.924, 22.827, 17.831], [5.722, 2.879, 17.549], [5.743, 8.546, 17.432], [5.648, 14.352, 17.496], [5.595, 20.057, 17.724], [2.463, 2.802, 17.836], [2.573, 8.859, 17.72], [2.38, 14.273, 17.713], [2.341, 20.124, 17.768], [0.233, 0.1, 17.911], [0.523, 5.797, 17.66], [0.335, 11.155, 17.682], [0.48, 17.157, 17.726], [4.325, 4.354, 18.979], [4.172, 10.28, 20.24], [4.242, 15.714, 19.162], [3.287, 21.339, 20.266], [3.83, 1.258, 20.013], [4.346, 7.273, 19.092], [4.362, 12.852, 19.052], [4.314, 18.575, 19.136], [0.182, 23.34, 19.959], [-0.088, 5.746, 19.656], [0.098, 11.592, 19.687], [-0.108, 17.112, 19.777], [2.91, 3.171, 19.837], [2.915, 8.549, 19.754], [2.971, 14.198, 19.699], [2.575, 19.509, 19.757], [0.722, 2.472, 20.1], [0.089, 7.638, 21.615], [0.038, 14.225, 21.478], [0.176, 20.661, 21.295], [3.024, 6.058, 21.586], [2.118, 10.928, 22.625], [2.073, 17.582, 22.741], [2.063, 20.671, 22.88], [4.076, 10.81, 22.294], [6.764, 9.134, 22.608], [4.012, 14.2, 22.598], [6.677, 12.662, 22.49], [4.049, 17.406, 22.719], [6.712, 15.778, 22.44], [3.925, 21.032, 22.122], [6.48, 19.144, 22.49], [3.775, 24.093, 22.151], [6.606, 22.409, 22.537], [3.84, 27.276, 22.595], [6.623, 25.64, 22.146], [3.996, 30.373, 22.682], [6.824, 28.845, 22.46], [4.908, 12.54, 24.938], [7.806, 10.956, 24.923], [4.948, 15.798, 24.974], [7.74, 14.213, 24.961], [4.9, 19.17, 25.04], [7.599, 17.486, 24.983], [4.832, 22.41, 24.961], [7.703, 20.759, 24.995], [4.891, 25.567, 24.904], [7.74, 24.052, 24.907], [4.903, 28.843, 25.007], [7.694, 27.217, 24.984], [4.893, 9.361, 24.978], [7.709, 30.479, 25.017], [3.93, 10.968, 27.554], [6.782, 9.336, 27.554], [3.93, 14.232, 27.554], [6.782, 12.6, 27.554], [3.93, 17.497, 27.554], [6.782, 15.865, 27.554], [3.93, 20.762, 27.554], [6.782, 19.13, 27.554], [3.93, 24.027, 27.554], [6.782, 22.394, 27.554], [3.93, 27.291, 27.554], [6.782, 25.659, 27.554], [3.93, 30.556, 27.554], [6.782, 28.924, 27.554], [4.88, 12.6, 30.068], [7.732, 10.968, 30.068], [4.88, 15.865, 30.068], [7.732, 14.232, 30.068], [4.88, 19.13, 30.068], [7.732, 17.497, 30.068], [4.88, 22.394, 30.068], [7.732, 20.762, 30.068], [4.88, 25.659, 30.068], [7.732, 24.027, 30.068], [4.88, 28.924, 30.068], [7.732, 27.291, 30.068], [4.88, 9.336, 30.068], [7.732, 30.556, 30.068]]}, "structure_relaxed_by_DFT": {"cell_angstrom": [[5.703, 0.0, 0.0], [0.0, 22.853, 0.0], [0.0, 0.0, 35.568]], "elements": ["Sr", "Sr", "Sr", "Sr", "Sr", "Sr", "Sr", "Sr", "O", "O", "O", "O", "O", "O", "O", "O", "O", "O", "O", "O", "O", "O", "O", "O", "Sn", "Sn", "Sn", "Sn", "Sn", "Sn", "Sn", "Sn", "O", "O", "O", "O", "O", "O", "O", "O", "Sr", "Sr", "Sr", "Sr", "Sr", "Sr", "Sr", "Sr", "O", "O", "O", "O", "O", "O", "O", "O", "O", "O", "O", "O", "O", "O", "O", "O", "Sn", "Sn", "Sn", "Sn", "Sn", "Sn", "Sn", "Sn", "O", "O", "O", "O", "O", "O", "O", "O", "Sr", "Sr", "Sr", "Sr", "Sr", "Sr", "Sr", "Sr", "O", "O", "O", "O", "O", "O", "O", "O", "O", "O", "O", "O", "O", "O", "O", "O", "Sn", "Sn", "Sn", "Sn", "Sn", "Sn", "Sn", "Sn", "O", "O", "O", "O", "O", "O", "O", "O", "Sr", "Sr", "Sr", "Sr", "Sr", "Sr", "Sr", "Sr", "O", "O", "O", "O", "O", "O", "O", "O", "O", "O", "O", "O", "O", "O", "O", "O", "Sn", "Sn", "Sn", "Sn", "Sn", "Sn", "Sn", "Sn", "O", "O", "O", "O", "O", "O", "O", "O", "Hf", "Hf", "Hf", "Hf", "Hf", "Hf", "Hf", "Hf", "Hf", "Hf", "Hf", "Hf", "Hf", "Hf", "Hf", "Hf", "Hf", "Hf", "Hf", "Hf", "Hf", "Hf", "Hf", "Hf", "Hf", "Hf", "Hf", "Hf", "Hf", "Hf", "Hf", "Hf", "Hf", "Hf", "Hf", "Hf", "Hf", "Hf", "Hf", "Hf", "Hf", "Hf", "Hf", "Hf", "Hf", "Hf", "Hf", "Hf", "Hf", "Hf", "Hf", "Hf", "Hf", "Hf", "Hf", "Hf"], "positions_angstrom": [[2.941, 0.195, 5.661], [2.941, 5.908, 5.661], [2.941, 11.621, 5.661], [2.941, 17.334, 5.661], [5.611, 3.051, 5.661], [5.611, 8.764, 5.661], [5.611, 14.477, 5.661], [5.611, 20.19, 5.661], [3.144, 2.762, 5.5], [3.144, 8.476, 5.5], [3.144, 14.189, 5.5], [3.144, 19.902, 5.5], [5.408, 5.619, 5.5], [5.408, 11.332, 5.5], [5.408, 17.046, 5.5], [5.408, 22.759, 5.5], [1.687, 4.556, 7.308], [1.687, 10.269, 7.308], [1.687, 15.982, 7.308], [1.687, 21.695, 7.308], [1.162, 1.699, 7.308], [1.162, 7.413, 7.308], [1.162, 13.126, 7.308], [1.162, 18.839, 7.308], [2.841, 2.872, 7.51], [2.841, 8.585, 7.51], [2.841, 14.298, 7.51], [2.841, 20.011, 7.51], [0.008, 0.015, 7.51], [0.008, 5.728, 7.51], [0.008, 11.441, 7.51], [0.008, 17.155, 7.51], [4.032, 1.195, 7.791], [4.032, 6.908, 7.791], [4.032, 12.621, 7.791], [4.032, 18.334, 7.791], [4.521, 4.052, 7.792], [4.521, 9.765, 7.792], [4.521, 15.478, 7.792], [4.521, 21.191, 7.792], [2.874, 5.556, 9.565], [2.874, 11.269, 9.565], [2.874, 16.982, 9.565], [2.874, 22.695, 9.565], [5.68, 2.699, 9.565], [5.68, 8.412, 9.565], [5.68, 14.125, 9.565], [5.68, 19.838, 9.565], [2.492, 2.936, 9.552], [2.492, 8.65, 9.552], [2.492, 14.363, 9.552], [2.492, 20.076, 9.552], [0.359, 0.08, 9.552], [0.359, 5.793, 9.552], [0.359, 11.506, 9.552], [0.359, 17.22, 9.552], [4.472, 4.092, 11.308], [4.472, 9.806, 11.308], [4.472, 15.519, 11.308], [4.472, 21.232, 11.308], [4.083, 1.236, 11.308], [4.083, 6.949, 11.308], [4.083, 12.662, 11.308], [4.083, 18.375, 11.308], [0.0, 0.0, 11.568], [0.0, 5.713, 11.568], [0.0, 11.426, 11.568], [0.0, 17.14, 11.568], [2.852, 2.857, 11.568], [2.852, 8.57, 11.568], [2.852, 14.283, 11.568], [2.852, 19.996, 11.568], [1.236, 1.616, 11.854], [1.236, 7.33, 11.854], [1.236, 13.043, 11.854], [1.236, 18.756, 11.854], [1.615, 4.473, 11.854], [1.615, 10.186, 11.854], [1.615, 15.899, 11.854], [1.615, 21.612, 11.854], [2.81, 0.159, 13.608], [2.839, 5.853, 13.573], [2.827, 11.578, 13.551], [2.825, 17.31, 13.569], [0.014, 3.004, 13.567], [0.025, 8.728, 13.562], [0.011, 14.437, 13.558], [0.018, 20.166, 13.576], [3.201, 2.788, 13.616], [3.228, 8.505, 13.578], [3.214, 14.18, 13.588], [3.213, 19.97, 13.602], [5.356, 5.633, 13.597], [5.32, 11.367, 13.584], [5.324, 17.1, 13.586], [5.33, 22.807, 13.616], [1.64, 4.487, 15.411], [1.609, 10.216, 15.297], [1.588, 15.894, 15.267], [1.577, 21.645, 15.388], [1.178, 1.689, 15.388], [1.264, 7.357, 15.333], [1.187, 13.054, 15.341], [1.244, 18.784, 15.334], [2.845, 2.854, 15.665], [2.853, 8.619, 15.582], [2.81, 14.276, 15.589], [2.83, 20.044, 15.62], [5.681, 0.042, 15.653], [5.726, 5.739, 15.602], [5.693, 11.434, 15.596], [5.711, 17.169, 15.591], [4.03, 1.241, 15.936], [4.145, 7.031, 15.835], [4.086, 12.69, 15.887], [4.12, 18.452, 15.87], [4.444, 4.141, 15.876], [4.451, 9.848, 15.836], [4.395, 15.581, 15.812], [4.419, 21.288, 15.94], [2.923, 5.706, 17.47], [2.886, 11.35, 17.595], [2.907, 16.96, 17.446], [2.983, 22.708, 17.848], [5.71, 2.786, 17.552], [5.697, 8.518, 17.508], [5.603, 14.266, 17.483], [5.64, 19.894, 17.547], [2.489, 2.77, 17.793], [2.532, 8.771, 17.644], [2.34, 14.314, 17.618], [2.434, 20.127, 17.673], [0.181, 0.124, 17.743], [0.481, 5.878, 17.61], [0.33, 11.211, 17.677], [0.468, 17.148, 17.612], [4.317, 4.324, 18.928], [4.061, 10.222, 20.038], [4.235, 15.659, 19.051], [3.524, 21.213, 20.079], [3.966, 1.194, 19.942], [4.267, 7.216, 19.118], [4.248, 12.879, 19.016], [4.331, 18.484, 19.049], [0.323, 23.25, 19.933], [-0.101, 5.72, 19.628], [0.013, 11.691, 19.696], [-0.102, 16.983, 19.705], [2.995, 3.067, 19.822], [2.816, 8.494, 19.759], [2.852, 14.275, 19.693], [2.65, 19.43, 19.633], [0.802, 2.499, 20.057], [0.048, 7.513, 21.535], [0.014, 14.114, 21.387], [0.225, 20.756, 21.314], [3.058, 5.928, 21.529], [2.105, 10.787, 22.418], [2.074, 17.503, 22.59], [2.194, 20.477, 22.78], [4.076, 10.676, 22.116], [6.772, 9.008, 22.467], [4.017, 14.105, 22.512], [6.772, 12.574, 22.295], [4.057, 17.268, 22.681], [6.808, 15.655, 22.215], [4.022, 20.974, 21.999], [6.486, 19.054, 22.216], [3.928, 24.002, 22.106], [6.716, 22.307, 22.539], [3.868, 27.175, 22.543], [6.618, 25.606, 22.094], [3.977, 30.322, 22.579], [6.871, 28.791, 22.348], [4.946, 12.388, 24.826], [7.85, 10.879, 24.75], [4.984, 15.621, 24.902], [7.75, 14.127, 24.84], [4.97, 19.085, 24.895], [7.576, 17.34, 24.828], [4.823, 22.317, 24.849], [7.795, 20.524, 24.849], [4.941, 25.43, 24.82], [7.818, 24.006, 24.78], [4.938, 28.755, 24.91], [7.688, 27.14, 24.859], [4.898, 9.268, 24.872], [7.694, 30.385, 24.918], [3.938, 10.834, 27.377], [6.79, 9.202, 27.377], [3.938, 14.098, 27.377], [6.79, 12.466, 27.377], [3.938, 17.363, 27.377], [6.79, 15.731, 27.377], [3.938, 20.628, 27.377], [6.79, 18.996, 27.377], [3.938, 23.893, 27.377], [6.79, 22.26, 27.377], [3.938, 27.157, 27.377], [6.79, 25.525, 27.377], [3.938, 30.422, 27.377], [6.79, 28.79, 27.377], [4.889, 12.466, 29.891], [7.741, 10.834, 29.891], [4.889, 15.731, 29.891], [7.741, 14.098, 29.891], [4.889, 18.996, 29.891], [7.741, 17.363, 29.891], [4.889, 22.26, 29.891], [7.741, 20.628, 29.891], [4.889, 25.525, 29.891], [7.741, 23.893, 29.891], [4.889, 28.79, 29.891], [7.741, 27.157, 29.891], [4.889, 9.202, 29.891], [7.741, 30.422, 29.891]]}, "work_of_adhesion_is_capped": "The calculated work to part is larger than the metal's own work of cohesion, so the work of adhesion is the latter. The work to part is the interface's, and a margin of under about 0.1 J/m² doesn't settle which would break first.", "notes_on_the_results": {"known_limit": "The work to part is the strained film's, while the metal's surface energy is the unstrained one. The contact angle, the cap on the work of adhesion and any interface energy therefore mix the two, and may be biased where the strain changes the film's area by over 5%, as it does in this cell. The size of that bias wasn't calculated. The size of a negative barrier is unsure. Such a value says only that this method finds no barrier, with r²SCAN+rVV10's Fermi level above even HSE06's bulk conduction edge. Electrons can then enter the ceramic and bend its bands over 1 to 3 nm, so the value depends on the depth at which it's read, which here is the middle of a thin slab. On TiO₂ and titanates, and less so on NaTaO₃ and WO₃, a negative value may come more from the line-up than from bending, as it depends on which atoms place the edge. Which atoms place the edge correctly wasn't established.", "warnings": ["This interface has reacted: the film has pulled 4 O out of place, breaking each one's shortest bond to the ceramic. So these works are not those of an intact interface.", "The ceramic's top, from which the height is taken, is at its highest O, and 2.91 Å above the bare face's. Of the atoms in its outer 1 Å, 11 of 16 O have risen by 0.18 to 2.91 Å, 3 of 8 Sn have risen by 0.15 to 0.32 Å and 5 of 16 O have sunk by 0.30 to 0.49 Å. The rest have kept their heights within 0.1 Å.", "Relaxed from where they part, the two sides would give 5.66 J/m². The work to part is less, since a side lies lower when it's relaxed as it was first made.", "The ceramic itself would cleave for less than the work of adhesion, at 3.00 J/m².", "In every placing that PET-MAD tried, some atom left its layer, so this interface is not abrupt.", "By PET-MAD's energies of known phases, these two would react, by 0.99 eV an atom. This is their contact before any new phase has grown."]}, "run_times": ["search of a film's placings with PET-MAD (216 atoms): 611 s on 16 vCPUs (AMD EPYC).", "r²SCAN+rVV10 relaxation of a slab, 7 runs (56 to 216 atoms): 97 to 3,365 s each on 16 vCPUs (AMD EPYC, Intel Xeon).", "r²SCAN+rVV10 levels of a slab (216 atoms): 335 s on 16 vCPUs (Intel Xeon)."]}